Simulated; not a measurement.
{"formula": "Ga3AlSb4", "space_group": "P-43m", "property": "point defect", "of": {"defect": "interstitial H"}, "method": {"name": "HSE06 supercell at one k-point, with the atoms held where r²SCAN+rVV10 left them after a search in PBEsol, and corrected for its size", "program": "VASP 6.6.1, with our DFT code for the band gap and the permittivities, and pydefect 0.10.1 for the correction", "known_error": "Hydrogen's levels were 0.09 eV from measured ones on average in eight semiconductors."}, "notes": ["Charges from +1 to −1 were calculated, in a supercell of 48 atoms whose images lie 10.6 Å apart. There, at one mean-value k-point, away from Γ, VASP relaxed eleven defect structures with PBEsol, and then, with r²SCAN+rVV10, the best at each charge that the defect held. A relaxation stops, often at its first step in the second functional, once it is predicted to gain under 4 meV more in the first or 8 meV in the second, and that gain is counted. One that runs out of steps may have up to 50 meV left. The size correction (after Kumagai and Oba) uses a static permittivity of 14.8.", "Only its likeliest places were calculated, so a lower one may have been missed. Only the nearest neighbours are listed, so longer bonds may be left out.", "The remaining notes are on the crystal's structure and ground state.", "Without spin–orbit coupling, a narrow gap in r²SCAN+rVV10 of a compound of Sb, Te, Hg or Tl can be too wide as well as too narrow.", "With spin–orbit coupling a gap in r²SCAN+rVV10 is usually too narrow, so it needn't be nearer the real one than the gap without."], "values": {"host_band_gap_eV": 1.06, "stable_charges": [1, -1], "transition_levels": [{"charges": "+1/-1", "above_valence_band_eV": 0.55, "below_conduction_band_eV": 0.52}]}, "structure": {"cell": {"a": 6.119}, "sites": [["Ga", "3c", 0, 0.5, 0.5], ["Al", "1a", 0, 0, 0], ["Sb", "4e", 0.2507, 0.2507, 0.2507]], "relaxed_in": "r²SCAN+rVV10", "starting_structure": "an ordered model of a disordered alloy, made by putting other elements into a structure from the Materials Project or the Crystallography Open Database and relaxing it with the learned potential PET-OMat"}, "ground_state": {"method": "r²SCAN+rVV10", "program": "our DFT code", "energy_above_hull_meV_per_atom": 2, "magnetic_order": "none"}, "notes_on_the_results": {"notes": ["VASP then ran HSE06 on three of the defect's structures and on the perfect cell, with the atoms held. Those are the states that were stable in r²SCAN or might become so, and the hybrid hasn't tested any other charge. The valence-band top is the perfect cell's highest level, moved by r²SCAN's step from its k-point to the true top, and the gap of 1.1 eV is HSE06's by our DFT code. These values leave out spin–orbit coupling, which narrows the ground state's gap by 0.22 eV.", "As the Fermi level rises through the gap, the defect's charge goes from +1 to −1. (+1/−1) lies 0.55 eV above the valence-band top and 0.52 eV below the conduction-band bottom. It takes more than one electron at once (negative U), and there the charge 0 lies 0.48 eV higher.", "Counting from the valence-band top, the study from r²SCAN+rVV10's energies, in the same gap, has (+1/−1) at 0.40 eV.", "At a charge of +1, it has 1 Ga at 1.75 Å and 1 Sb at 1.79 Å. At a charge of −1, it has 1 Al at 1.62 Å, and one Al atom has moved 0.8 Å towards it."]}, "run_times": {"this_property": ["Our DFT code, r²SCAN single point, 2 runs (8 atoms): 6 s (54 k-points) and 10 s (256 k-points) on 4 vCPUs (AMD EPYC).", "Our DFT code, r²SCAN single point with band energies, 3 runs (8 atoms, 5×5×5 k-mesh): from 6 s (bands at 4 k-points) to 12 s (bands at 36 k-points) on 4 vCPUs (AMD EPYC), summing to 27 s.", "Our DFT code, HSE06 single point with band energies (8 atoms, 5×5×5 k-mesh, bands at 2 k-points): 44 s on 16 vCPUs (AMD EPYC).", "Our DFT code, r²SCAN DFPT Γ-point phonons, permittivity and Born charges with their ground state (8 atoms, 256 k-points, 256-point k-mesh for the density and further k-points of its own for the field's response): 49 s on 16 vCPUs (AMD EPYC).", "pydefect, finite-size charge corrections, 14 runs: 1 to 2 s each on 4 vCPUs, summing to 27 s.", "Its runs, timed or not, include those on the perfect crystal, and the semilocal search for the defect's structures."]}}